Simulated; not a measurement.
{"formula": "Ni8ZnGe2", "space_group": "C2/m", "property": "Bader charges", "method": {"name": "r²SCAN, with Bader's analysis of the density", "program": "our DFT code", "known_error": "In our tests on over 100 crystals, our DFT code's and VASP's mean charges of an element differed by 0.01 e in the median, and by about 0.3 e at most, in perchlorates, where our DFT code's match a calculation with all the electrons."}, "notes": ["A Bader charge is not an oxidation state: in a salt it's usually smaller, and in an alloy it also counts how the atoms share the space.", "Our own script averages the atoms' charges, and gives any maximum of the density on a bond between two like atoms of a non-metal or metalloid to those atoms.", "Electrons between the atoms, as in an electride, count as an atom's unless the density has a maximum there."], "structure": {"cell": {"a": 12.72, "b": 3.618, "c": 5.686, "beta": 109.02}, "sites": [["Ni", "4i", 0.0921, 0, 0.4641], ["Ni", "4i", 0.1758, 0, 0.9187], ["Ni", "4i", 0.3507, 0, 0.7841], ["Ni", "4i", 0.4626, 0, 0.271], ["Zn", "2a", 0, 0, 0], ["Ge", "4i", 0.2865, 0, 0.3316]], "relaxed_in": "r²SCAN", "starting_structure": "a calculated one from the Alexandria database"}, "values": {"mean_charges_e": {"Ni": -0.08, "Zn": 0.29, "Ge": 0.18}, "mean_basin_volumes_Å3": {"Ni": 11.0, "Zn": 11.0, "Ge": 12.4}}, "ground_state": {"method": "r²SCAN", "program": "our DFT code", "energy_above_hull_meV_per_atom": 80, "magnetic_order": "none"}, "run_times": {"this_property": ["Our DFT code, r²SCAN single point with Bader charges (11 atoms, 768 k-points): 20 s on 16 vCPUs (AMD EPYC)."]}}